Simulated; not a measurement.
{"formula": "CrMnGa", "space_group": "I4mm", "property": "Bader charges", "method": {"name": "r²SCAN, with Bader's analysis of the density", "program": "our DFT code", "known_error": "In our tests on over 100 crystals, our DFT code's and VASP's mean charges of an element differed by 0.01 e in the median, and by about 0.3 e at most, in perchlorates, where our DFT code's match a calculation with all the electrons."}, "notes": ["A Bader charge is not an oxidation state: in a salt it's usually smaller, and in an alloy it also counts how the atoms share the space.", "Our own script averages the atoms' charges, and gives any maximum of the density on a bond between two like atoms of a non-metal or metalloid to those atoms.", "Electrons between the atoms, as in an electride, count as an atom's unless the density has a maximum there.", "The remaining notes are on the crystal's structure and ground state.", "r²SCAN puts the magnetic metals Cr, Fe and Co too low in energy beside many of their compounds, so one that has been made can seem unstable, most of all where that element is among its competing phases.", "r²SCAN can give a metal moments that are too large, or that the real one lacks, and can choose the wrong order.", "r²SCAN's large moments on Cr or Mn made several metals' volumes over 5% too large in our tests."], "structure": {"cell": {"a": 3.14, "c": 8.69}, "sites": [["Cr", "2a", 0, 0, 0], ["Mn", "2a", 0, 0, 0.3407], ["Ga", "2a", 0, 0, 0.6731]], "relaxed_in": "r²SCAN", "starting_structure": "a calculated one from the Alexandria database"}, "values": {"mean_charges_e": {"Cr": 0.39, "Mn": 0.13, "Ga": -0.52}, "mean_basin_volumes_Å3": {"Cr": 12.8, "Mn": 13.5, "Ga": 16.6}}, "ground_state": {"method": "r²SCAN", "program": "our DFT code", "energy_above_hull_meV_per_atom": 45, "magnetic_order": "antiferromagnetic"}, "run_times": {"this_property": ["Our DFT code, r²SCAN single point with Bader charges (6 atoms, 968 k-points, spin-polarised): 46 s on 4 vCPUs (AMD EPYC)."]}}